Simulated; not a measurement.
{"material": "Fd-3m SrPd₂(110) on Pm-3m Sc₃InN(110)", "family": "joints between two conductors", "design": {"substrate": "Sc3InN", "film": "SrPd2", "fit": 1}, "method": "One abrupt interface between two stoichiometric slabs in vacuum, at 0 K, with the film strained to the substrate. Indices are on the axes of each space group's standard setting. Each crystal was relaxed beforehand in r²SCAN+rVV10 in VASP. The learned potential PET-MAD ranked its faces and endings, and with D3 chose the arrangement, and but for magnetic metals and some other magnets set the film's thinning and inner displacements and each slab's far face, which DFT holds as they are. r²SCAN+rVV10 in our DFT code (PAW, 480 eV, dipole correction) relaxed up to 6 Å on each side of the interface, and the same atoms of each slab alone, for up to three pairs of endings. The values are those of the pair with the highest work of separation less the cost of its two cuts, which is the potential's less what the bare slabs gain in DFT.", "check_against_measurements": {"summary": "The works were compared with published values for 30 pairs. The 6 pairs of solid elements, whose values rest on estimated surface energies, were 0.27 J/m² off (root mean square), but the 24 of a metal on a carbide, nitride or boride, mostly measured as liquid drops and then raised by 28% (the median by which the solid metals' calculated surface energies exceed their liquids' measured surface tensions), were 1.3 J/m² too high on average, and their differences hardly beat predicting none (1.15 against 1.26 J/m²). The work functions of 41 faces, nearly all of elements, were 0.31 eV off, and 0.11 eV too low on average. Works between other compounds, and the distance, are unchecked. About a fifth of the library was added after this comparison: most of its magnets, ordered alloys and semimetals, every crystal of over 24 atoms, and those with Pr, Nd or a noble gas.", "properties": {"work of separation": {"bar": "missed, with an error in a change of 1.18 J/m², against a bar of 0.45 and 1.44 for predicting no change", "least_change_taken_as_resolved": "1.45 J/m²"}, "contact potential": {"bar": "missed, with an error in a change of 0.41 eV, against a bar of 0.30 and 0.82 for predicting no change", "least_change_taken_as_resolved": "0.45 eV"}}}, "warnings": ["Nothing tests how far the two crystals would react in time, or whether this interface could be grown. Other faces, endings or oxygen contents can give very different values."], "substrate": {"formula": "Sc3InN", "space_group": "Pm-3m", "lattice_lengths_A": [4.453, 4.453, 4.453], "face": "(110)", "cells_in_the_ending": 1, "outer_planes_before_relaxing": "Sc, ScInN at 1.6 Å (the cut goes through a plane of Sc₂, and leaves it partly filled, with Sc)", "on_the_relaxed_bare_face": "each element's outermost atom lies at a depth of 0.0 Å for Sc, 1.4 Å for N and 1.4 Å for In", "bare_work_function_eV": 2.88}, "film": {"formula": "SrPd2", "space_group": "Fd-3m", "lattice_lengths_A": [7.834, 7.834, 7.834], "face": "(110)", "cells_in_the_ending": 1, "outer_planes_before_relaxing": "Pd₂, Sr₂Pd₂ at 1.4 Å, Pd₂ at 2.8 Å", "on_the_relaxed_bare_face": "each element's outermost atom lies at a depth of 0.0 Å for Pd and 0.9 Å for Sr", "note": "The lattice lengths are the unstrained crystal's, and the bare levels the strained film's.", "bare_work_function_eV": 3.86}, "fit": "2 cells of SrPd₂(110) on 3 of Sc₃InN(110), with [001] along [1-11], in 84.1 Å² and 120 atoms; the film is strained by −1.5% and −1.5% in the plane and +1.8% along its normal", "values": {"work_of_separation_J_per_m2": 2.59, "shortest_distance_across_A": 2.61, "contact_potential_eV": 0.98}, "standard_errors": {}, "definitions": {"work_of_separation_J_per_m2": "The energy to part the interface into two relaxed slabs, with the film still strained.", "shortest_distance_across_A": "The shortest distance between an atom of the substrate and one of the film.", "contact_potential_eV": "The film's work function less the substrate's, on the bare faces that join."}, "search": ["the learned potential PET-MAD, with D3's dispersion, relaxed 32 placings of 3 pairs of endings, and has a work of separation of 2.65 J/m² for this one", "Sc₃InN ends, before relaxing and in one cell of its face, in Sc, ScInN at 1.6 Å (the cut goes through a plane of Sc₂, and leaves it partly filled, with Sc)", "SrPd₂ ends, before relaxing and in one cell of its face, in Pd₂, Sr₂Pd₂ at 1.4 Å, Pd₂ at 2.8 Å"], "other_endings": ["in the same DFT with SrPd₂ ending in Pd, Sr₂Pd₂ at 1.4 Å, Pd₂ at 2.8 Å (the cut goes through a plane of Pd₂, and leaves it partly filled, with Pd), which ranks 0.23 J/m² behind: contact potential +0.63 eV and work of separation 2.32 J/m², with a bare work function of 3.51 eV for SrPd₂ and Pd–Sc nearest across (its joined cell's furthest atom, of Sc, moved 3.18 Å; less sure, for a rearranged joined cell)", "in the same DFT with SrPd₂ ending in Sr₂Pd₂, Pd₂ at 1.4 Å, Sr₂Pd₂ at 2.8 Å, which ranks 0.50 J/m² behind: contact potential −0.03 eV and work of separation 2.10 J/m², with a bare work function of 2.86 eV for SrPd₂ and Pd–Sc nearest across (its joined cell's furthest atom, of Sc, moved 3.08 Å; less sure, for a rearranged joined cell)"], "bonding": "shortest distance across 2.61 Å (Pd–Sc, the film's atom first); contacts within 1.17 times their covalent radii and 0.7 Å of both atoms' shortest: Pd–Sc 16.6 per nm² at 2.61–3.13 Å, Pd–In 3.6 per nm² at 2.66–2.88 Å, Sr–Sc 2.4 per nm² at 3.16 Å", "structure": {"cell_A": [[4.453, 6.298, 0.0], [-8.906, 6.298, 0.0], [0.0, 0.0, 40.32]], "symbols": "Sc Sc In N Sc Sc Sc In N Sc Sc Sc In N Sc Sc Sc In N Sc Sc Sc In N Sc Sc Sc In N Sc Sc Sc In N Sc Sc Sc In N Sc Sc Sc In N Sc Sc Sc In N Sc Sc Sc In N Sc Sc Sc In N Sc Sr Sr Pd Pd Pd Pd Sr Sr Pd Pd Pd Pd Sr Sr Pd Pd Pd Pd Sr Sr Pd Pd Pd Pd Sr Sr Pd Pd Pd Pd Sr Sr Pd Pd Pd Pd Sr Sr Pd Pd Pd Pd Sr Sr Pd Pd Pd Pd Sr Sr Pd Pd Pd Pd Sr Sr Pd Pd Pd Pd", "substrate_atoms": 60, "positions_from_the_learned_potential_A": [[-2.23, 8.0, 7.23], [-4.46, 6.15, 8.39], [-4.46, 9.31, 8.58], [-2.23, 6.37, 8.51], [-2.23, 10.89, 9.89], [-2.23, 7.77, 10.17], [-4.46, 9.44, 11.64], [-4.45, 6.25, 11.62], [-2.23, 9.43, 11.63], [-2.23, 7.87, 13.19], [-2.23, 11.02, 13.19], [-4.45, 6.31, 14.76], [-4.47, 9.4, 14.76], [-2.22, 6.29, 14.73], [-2.2, 10.87, 16.18], [-2.16, 7.77, 16.5], [-4.45, 9.22, 18.09], [-4.42, 6.19, 17.77], [-2.19, 9.49, 17.81], [-6.74, 4.9, 19.03], [-6.68, 8.0, 7.23], [-4.46, 12.45, 8.39], [-0.0, 3.01, 8.58], [-6.68, 6.37, 8.51], [2.23, 4.6, 9.89], [-6.68, 7.77, 10.17], [-0.0, 3.15, 11.64], [-4.45, 12.54, 11.62], [-6.68, 9.43, 11.63], [-6.68, 7.87, 13.19], [2.23, 4.72, 13.19], [4.44, 6.28, 14.81], [-0.0, 3.1, 14.75], [-6.7, 6.27, 14.75], [2.23, 4.61, 16.29], [-6.73, 7.69, 16.54], [-0.15, 2.94, 18.02], [4.24, 6.18, 18.03], [2.2, 3.11, 17.77], [1.99, 4.33, 19.41], [-2.23, 1.7, 7.23], [-0.0, 6.15, 8.39], [-0.0, 9.31, 8.58], [2.22, 6.37, 8.51], [-2.23, 4.6, 9.89], [2.23, 7.77, 10.17], [-0.0, 9.44, 11.64], [-0.0, 6.25, 11.62], [-2.23, 3.13, 11.63], [-2.23, 1.57, 13.19], [-2.23, 4.72, 13.19], [0.01, 6.28, 14.73], [0.01, 9.4, 14.73], [2.23, 6.28, 14.74], [-2.23, 4.65, 16.25], [2.19, 7.81, 16.4], [0.08, 9.33, 18.23], [0.11, 6.19, 17.69], [-2.25, 3.26, 17.85], [-2.02, 5.1, 19.26], [-2.48, 3.02, 33.09], [-1.7, 8.84, 33.08], [-4.32, 7.5, 32.69], [-2.09, 5.92, 32.69], [-4.38, 5.04, 31.61], [-4.25, 9.96, 31.61], [-2.63, 7.52, 30.06], [-6.0, 7.48, 30.06], [0.14, 9.08, 30.16], [-2.09, 10.65, 30.16], [0.16, 6.74, 28.71], [-4.33, 5.11, 28.71], [-7.09, 5.94, 27.32], [-1.54, 9.06, 27.32], [-4.31, 7.5, 27.32], [-2.09, 5.92, 27.32], [-4.32, 5.14, 25.91], [0.14, 6.71, 25.91], [-2.61, 7.52, 24.51], [-1.59, 4.31, 24.49], [0.12, 9.04, 24.45], [-2.09, 10.63, 24.54], [0.16, 6.64, 23.08], [-4.35, 5.12, 23.12], [-2.67, 2.75, 21.58], [-1.68, 8.84, 21.5], [-4.35, 7.56, 21.65], [-2.12, 5.86, 21.77], [-4.44, 5.07, 20.37], [0.17, 6.72, 20.31], [-6.93, 6.17, 33.09], [2.75, 5.69, 33.08], [0.14, 4.35, 32.69], [-6.54, 9.07, 32.69], [0.07, 1.89, 31.61], [0.21, 6.81, 31.61], [1.82, 4.37, 30.06], [-1.55, 4.33, 30.06], [-4.31, 12.22, 30.16], [2.37, 7.5, 30.16], [-4.3, 9.89, 28.71], [0.12, 1.96, 28.71], [-2.64, 2.79, 27.32], [2.91, 5.91, 27.32], [0.14, 4.35, 27.32], [-6.54, 9.07, 27.32], [0.14, 1.99, 25.91], [-4.32, 9.86, 25.91], [1.76, 4.36, 24.53], [-5.93, 7.54, 24.62], [-4.3, 12.25, 24.55], [2.36, 7.51, 24.51], [-4.32, 9.86, 23.18], [0.13, 2.07, 23.09], [-6.98, 6.08, 21.98], [2.96, 6.04, 21.89], [0.0, 4.19, 21.27], [-6.55, 9.18, 21.71], [0.37, 1.64, 20.19], [-4.35, 10.2, 20.5]], "relaxed_positions_A": [[-2.23, 8.0, 7.23], [-4.46, 6.15, 8.39], [-4.46, 9.31, 8.58], [-2.23, 6.37, 8.51], [-2.23, 10.89, 9.89], [-2.23, 7.77, 10.17], [-4.46, 9.44, 11.64], [-4.45, 6.25, 11.62], [-2.23, 9.43, 11.63], [-2.23, 7.87, 13.19], [-2.23, 11.02, 13.19], [-4.45, 6.31, 14.77], [-4.47, 9.41, 14.77], [-2.22, 6.3, 14.74], [-2.21, 10.91, 16.2], [-2.18, 7.81, 16.47], [-4.45, 9.29, 18.07], [-4.41, 6.24, 17.81], [-2.2, 9.52, 17.82], [-6.74, 4.91, 19.07], [-6.68, 8.0, 7.23], [-4.46, 12.45, 8.39], [-0.0, 3.01, 8.58], [-6.68, 6.37, 8.51], [2.23, 4.6, 9.89], [-6.68, 7.77, 10.17], [-0.0, 3.15, 11.64], [-4.45, 12.54, 11.62], [-6.68, 9.43, 11.63], [-6.68, 7.87, 13.19], [2.23, 4.72, 13.19], [4.44, 6.29, 14.83], [-0.0, 3.12, 14.75], [-6.69, 6.28, 14.76], [2.21, 4.64, 16.3], [-6.71, 7.74, 16.49], [-0.13, 2.94, 17.97], [4.22, 6.22, 18.05], [2.19, 3.13, 17.79], [1.95, 4.28, 19.48], [-2.23, 1.7, 7.23], [-0.0, 6.15, 8.39], [-0.0, 9.31, 8.58], [2.22, 6.37, 8.51], [-2.23, 4.6, 9.89], [2.23, 7.77, 10.17], [-0.0, 9.44, 11.64], [-0.0, 6.25, 11.62], [-2.23, 3.13, 11.63], [-2.23, 1.57, 13.19], [-2.23, 4.72, 13.19], [0.01, 6.29, 14.75], [0.01, 9.42, 14.75], [2.24, 6.29, 14.75], [-2.23, 4.69, 16.27], [2.18, 7.85, 16.39], [0.07, 9.42, 18.15], [0.12, 6.25, 17.74], [-2.24, 3.29, 17.85], [-2.01, 5.09, 19.31], [-2.48, 3.0, 33.15], [-1.71, 8.82, 33.14], [-4.32, 7.48, 32.75], [-2.09, 5.9, 32.75], [-4.39, 5.02, 31.67], [-4.25, 9.94, 31.67], [-2.64, 7.5, 30.12], [-6.01, 7.46, 30.12], [0.13, 9.06, 30.22], [-2.1, 10.63, 30.22], [0.15, 6.72, 28.77], [-4.34, 5.09, 28.77], [-7.1, 5.92, 27.38], [-1.55, 9.04, 27.38], [-4.32, 7.48, 27.38], [-2.1, 5.9, 27.38], [-4.32, 5.12, 25.97], [0.13, 6.69, 25.97], [-2.62, 7.5, 24.53], [-1.59, 4.29, 24.53], [0.1, 9.02, 24.51], [-2.09, 10.62, 24.59], [0.15, 6.63, 23.14], [-4.36, 5.07, 23.16], [-2.68, 2.72, 21.59], [-1.68, 8.79, 21.45], [-4.35, 7.53, 21.7], [-2.13, 5.82, 21.81], [-4.45, 5.08, 20.4], [0.16, 6.6, 20.37], [-6.94, 6.15, 33.15], [2.74, 5.67, 33.14], [0.13, 4.33, 32.75], [-6.55, 9.05, 32.75], [0.06, 1.87, 31.67], [0.2, 6.79, 31.67], [1.81, 4.35, 30.12], [-1.56, 4.31, 30.12], [-4.32, 12.2, 30.22], [2.36, 7.48, 30.22], [-4.3, 9.87, 28.77], [0.11, 1.94, 28.77], [-2.65, 2.77, 27.38], [2.9, 5.89, 27.38], [0.13, 4.33, 27.38], [-6.55, 9.05, 27.38], [0.13, 1.97, 25.97], [-4.32, 9.84, 25.97], [1.77, 4.34, 24.58], [-5.94, 7.52, 24.67], [-4.31, 12.22, 24.6], [2.35, 7.49, 24.57], [-4.31, 9.85, 23.21], [0.13, 2.02, 23.16], [-6.99, 6.06, 22.01], [2.97, 6.01, 21.92], [0.03, 4.19, 21.48], [-6.56, 9.15, 21.78], [0.33, 1.72, 20.23], [-4.38, 10.14, 20.53]], "largest_force_eV_per_A": 0.024}, "run_times": ["structure search with the learned potential PET-MAD and D3 (120 atoms): 200 s on 16 vCPUs (Intel Xeon).", "r²SCAN+rVV10 relaxation of a slab in our DFT code, 7 runs (60 to 120 atoms): 56 to 1,154 s each on 16 vCPUs (AMD EPYC, Intel Xeon).", "r²SCAN+rVV10 single point of a slab in our DFT code, 5 runs (60 to 120 atoms): 78 to 846 s each on 16 vCPUs (AMD EPYC, Intel Xeon).", "r²SCAN+rVV10 single point of a slab in our DFT code, 2 runs (60 atoms): 261 to 655 s each on 16 vCPUs (AMD EPYC, Intel Xeon)."]}